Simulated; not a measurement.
{"property": "core-level binding energies and their shifts (XPS)", "surface": "bare β-Si₃N₄(0001)", "species": "HCOOH (formic acid), after a reaction on the surface. It is split into OH (bonded to the surface's Si) and CHO (bonded to the surface's N and Si). Within the adsorbate 1 C–O bond opened.", "structure_from": "r²SCAN+rVV10 in our DFT code relaxed it, after a search with a learned potential. That search was for the whole adsorbate and met this product on the way, so other products may lie lower, and the barrier to it wasn't calculated. In that functional it lies at -6.02 eV from the clean slab and the free adsorbate.", "series": ["Core levels of the products of the adsorption of HCOOH on β-Si₃N₄(0001), changing how the surface is ended"], "slab": "The slab was cut from the bulk crystal, with five atomic planes. Its lowest layers are held at the bulk's places, and their cut bonds are capped with H. Its top was annealed with the learned potential PET-MAD-S 1.6, and r²SCAN+rVV10 then chose among several forms. Here its cell has 45 Si, 60 N, 20 H, 2 O and C in all, on 1.50 nm², which makes 0.67 of the added species per nm². This is the cleaved face, whose threefold Si and twofold N atoms have states in the gap. The crystal's own narrow channels run straight through the slab, to its held back. The clean face is metastable, as a rearranged form of a slab of 123 atoms lies about 1.5 eV lower in r²SCAN+rVV10.", "definition": "A binding energy is the energy that takes one electron out of that atom's core shell, with the other electrons relaxed and the nuclei held, as in the main line of an X-ray photoelectron spectrum (XPS). It counts from the clean face's vacuum level, with the substrate's own lines held where they are on the clean face, as spectra are aligned in practice. A measured spectrum counts from the sample's Fermi level, and so lies several eV lower, so it's the distances between the lines here, the substrate's included, that compare with one. A shift is this line less the other, so that a positive one is a higher binding energy. Its initial-state part is the change in the depth of the shell's Kohn–Sham level without a hole, and its final-state part is the rest, which is negative where the hole is better screened. Satellites, multiplets and vibrations are left out.", "method": "Plane-wave PAW DFT in VASP 6.6.1, in r²SCAN, HSE06 and PBEsol, all on that one structure, with a cutoff of 450 eV, real-space projectors, Gaussian smearing of 0.05 eV, the Γ point, and the Coulomb kernel cut off across the vacuum. The PAW files are Si_GW, N_GW, H, O and C. Each energy is the difference of two self-consistent total energies, with and without the hole (ΔSCF). The hole is spherical and has no spin, and the rest of the core is frozen. The runs have no spin. The electron leaves the slab. Our own classical correction turns the thin slab, with a hole in every cell, into a thick solid with one hole. It treats the hole as a charge in a layered dielectric (after Komsa and Pasquarello, Phys. Rev. Lett. 110, 095505, 2013), whose permittivity is the slab's own answer to a field in r²SCAN. With a hole the bands' fillings are held, with few or no empty bands, so VASP's warnings of too few bands and of their order are expected. The energy is minimised until a step gains under 3 meV, or for at most 16 steps (twice, if those still gain over 30), in PBEsol from the ground state's orbitals, and then in each other functional from the last one's. That aims at the state which grows out of the ground state, though where the hole pulls an empty level down, electrons can drift into it. Charges are Bader's, from critic2, and count the hole's own. They're only a rough guide to a shift, since a hole makes its atom's basin swell, and the border between two atoms of one element moves easily. So a species' gain of Bader electrons overstates what the hole draws from the slab, most of all where its atom is bonded to the surface. A bond here is a distance within about 0.4 Å of the sum of two covalent radii.", "scale": "The calculation gives only differences, so each functional is made to match one measured line of each element, which no shift depends on: O 1s at 539.9 eV in H2O gas (as given by Ozaki et al., 2016); C 1s at 290.84 eV in CH4 gas (as given by Wang and Chong, 2025); Si 2p3/2 at 107.1 eV in SiH4 gas (our estimate from the 107.3 eV that Ozaki et al., 2016 give for Si 2p, which we take for the doublet's centre); N 1s at 405.52 eV in NH3 gas (as given by Jana and Herbert, 2023).", "known_errors": "Our lab check was on OH, water and small molecules on oxides, half of them on TiO₂. r²SCAN missed 14 measured shifts between two lines of one element in one sample by 0.30 eV on average, or 11% of their mean size (HSE06 by 0.31 eV and PBEsol by 0.29 eV), and by 1.1 at most, and had the right sign in 14 of the 14 of 0.2 eV or more. It missed 4 distances between lines of unlike elements by 0.34 eV on average, or 0.16% (HSE06 by 0.26 eV and PBEsol by 0.53 eV), and by 0.5 at most. That met our own marks. It had no case like this one, with such a species on this sort of substrate, so these values' errors may be larger. On the molecules by which we chose the PAW files, r²SCAN's shifts differed on average from those of all-electron PySCF, whose whole core relaxes, by 0.03 eV for O (2%; 8 molecules; 0.05 eV in the final-state part alone), 0.05 eV for C (1%; 10 molecules; 0.03 eV in the final-state part alone), 0.18 eV for Si (7%; 6 molecules; 0.11 eV in the final-state part alone) and 0.04 eV for N (1%; 8 molecules; 0.02 eV in the final-state part alone). In tests on a few insulators and semiconductors, a line moved by 0.03 eV on average and 0.16 at most with the holes twice as far apart, at the same coverage (21 holes, in PBEsol); by 0.03 eV on average and 0.10 at most with a thicker slab (9 holes, in PBEsol); by 0.01 eV on average and 0.08 at most with a finer k-mesh (15 holes, in PBEsol); by 0.03 eV on average and 0.13 at most with a cutoff of 600 eV and exact projectors (9 holes, in r²SCAN). Between our thin slabs of one compound, the distance of the substrate's own lines from each other varies by up to about 0.4 eV (0.7 in SrTiO₃). No shift of a surface species from a free molecule was checked against measurements, and such a one also has the error of the face's vacuum level. The lines are for this coverage, and include the field of the species in the other cells. In three PBEsol tests outside metals, a quarter of the coverage moved a line by 0.14 to 0.37 eV, or 14 to 27% of the species' change to the vacuum level. A line also depends on its structure: bonds 0.02 Å shorter moved one molecule's Hf 4f by 0.22 eV.", "substrate": {"about": "Its own lines are of a hole on one atom near the clean slab's middle, which is only 3 Å under its outermost atoms, moved by their initial-state shifts to the mean of that element's atoms there.", "binding_energy_eV": {"Si 2p3/2": {"r²SCAN": 106.81, "HSE06": 106.81, "PBEsol": 106.73}, "N 1s": {"r²SCAN": 402.64, "HSE06": 402.66, "PBEsol": 402.81}}, "standard_deviation_of_those_atoms'_levels_in_r²SCAN_eV": {"Si": 0.15, "N": 0.25}, "electronic_permittivity_in_the_slab's_middle_in_r²SCAN": 4.2, "change_of_the_vacuum_level_from_the_clean_face's_in_r²SCAN_eV": -0.15}, "lines": [{"line": "O 1s", "atom": "O1", "which_is": "O in CHO, bonded to C, and to Si of the surface", "atoms_like_it_with_itself": 1, "bond_lengths_ang": {"C": [1.28], "surface Si": [1.73]}, "height_over_the_clean_face's_outermost_heavy_atom_ang": 0.9, "doubt": "Its energy was slow to settle, probably as electrons drifted into a level that the hole pulls down. So every functional's value may include some or all of that transfer, and a measured line may be split, or lie higher. ", "binding_energy_eV": {"r²SCAN": 539.07, "HSE06": 539.07, "PBEsol": 539.07}, "shifts": [{"from": "free HCOOH's O bonded to C", "eV": {"r²SCAN": 0.19, "HSE06": 0.2, "PBEsol": 0.11}, "initial-state_part_in_r²SCAN_eV": 2.35, "final-state_part_in_r²SCAN_eV": -2.16}], "in_r²SCAN": {"bader_charge_without_and_with_the_hole_e": [-1.35, -0.78], "species'_gain_of_bader_electrons_with_the_hole": 0.48, "correction_for_the_hole's_images_already_included_eV": 1.91}}, {"line": "C 1s", "atom": "C2", "which_is": "C in CHO, bonded to H and O, and to N of the surface", "atoms_like_it_with_itself": 1, "bond_lengths_ang": {"H": [1.09], "O": [1.28], "surface N": [1.32]}, "height_over_the_clean_face's_outermost_heavy_atom_ang": 0.9, "doubt": "Its energy was slow to settle, probably as electrons drifted into a level that the hole pulls down. So every functional's value may include some or all of that transfer, and a measured line may be split, or lie higher. ", "binding_energy_eV": {"r²SCAN": 293.67, "HSE06": 294.18, "PBEsol": 293.42}, "shifts": [{"from": "free HCOOH's C bonded to H and 2 O", "eV": {"r²SCAN": -2.06, "HSE06": -1.73, "PBEsol": -2.17}, "initial-state_part_in_r²SCAN_eV": 1.38, "final-state_part_in_r²SCAN_eV": -3.44}], "in_r²SCAN": {"bader_charge_without_and_with_the_hole_e": [1.39, 0.14], "species'_gain_of_bader_electrons_with_the_hole": 1.38, "correction_for_the_hole's_images_already_included_eV": 1.82}}, {"line": "O 1s", "atom": "O3", "which_is": "O in OH, bonded to H, and to Si of the surface", "atoms_like_it_with_itself": 1, "bond_lengths_ang": {"H": [0.99], "surface Si": [1.6]}, "hydrogen_bonds": ["donated to N, 1.81 Å from the H"], "height_over_the_clean_face's_outermost_heavy_atom_ang": 1.1, "binding_energy_eV": {"r²SCAN": 537.48, "HSE06": 537.45, "PBEsol": 537.51}, "shifts": [{"from": "free HCOOH's O bonded to H and C", "eV": {"r²SCAN": -3.27, "HSE06": -3.3, "PBEsol": -3.25}, "initial-state_part_in_r²SCAN_eV": -1.29, "final-state_part_in_r²SCAN_eV": -1.98}], "in_r²SCAN": {"bader_charge_without_and_with_the_hole_e": [-1.49, -0.88], "species'_gain_of_bader_electrons_with_the_hole": 0.25, "correction_for_the_hole's_images_already_included_eV": 1.97}}, {"line": "Si 2p3/2", "atom": "Si4", "which_is": "surface Si bonded to 3 N, and to O of the species", "atoms_like_it_with_itself": 1, "bond_lengths_ang": {"N": [1.62, 1.74, 1.79], "species O": [1.73]}, "height_over_the_clean_face's_outermost_heavy_atom_ang": -0.3, "binding_energy_eV": {"r²SCAN": 107.09, "HSE06": 107.11, "PBEsol": 106.99}, "shifts": [{"from": "the substrate's own line", "eV": {"r²SCAN": 0.28, "HSE06": 0.3, "PBEsol": 0.26}, "initial-state_part_in_r²SCAN_eV": 0.11, "final-state_part_in_r²SCAN_eV": 0.17}], "in_r²SCAN": {"bader_charge_without_and_with_the_hole_e": [3.08, 3.07], "correction_for_the_hole's_images_already_included_eV": 1.82}}, {"line": "Si 2p3/2", "atom": "Si5", "which_is": "surface Si bonded to 3 N, and to O of the species", "atoms_like_it_with_itself": 1, "bond_lengths_ang": {"N": [1.72, 1.76, 1.82], "species O": [1.6]}, "height_over_the_clean_face's_outermost_heavy_atom_ang": -0.2, "binding_energy_eV": {"r²SCAN": 107.94, "HSE06": 107.98, "PBEsol": 107.79}, "shifts": [{"from": "the substrate's own line", "eV": {"r²SCAN": 1.13, "HSE06": 1.17, "PBEsol": 1.07}, "initial-state_part_in_r²SCAN_eV": 0.84, "final-state_part_in_r²SCAN_eV": 0.29}], "in_r²SCAN": {"bader_charge_without_and_with_the_hole_e": [3.1, 3.1], "correction_for_the_hole's_images_already_included_eV": 1.86}}, {"line": "N 1s", "atom": "N6", "which_is": "surface N bonded to 2 Si, and to C of the species", "atoms_like_it_with_itself": 1, "bond_lengths_ang": {"Si": [1.82, 1.82], "species C": [1.32]}, "height_over_the_clean_face's_outermost_heavy_atom_ang": -0.2, "doubt": "Its energy was slow to settle, probably as electrons drifted into a level that the hole pulls down. So every functional's value may include some or all of that transfer, and a measured line may be split, or lie higher. ", "binding_energy_eV": {"r²SCAN": 405.09, "HSE06": 405.16, "PBEsol": 405.13}, "shifts": [{"from": "the substrate's own line", "eV": {"r²SCAN": 2.45, "HSE06": 2.5, "PBEsol": 2.32}, "initial-state_part_in_r²SCAN_eV": 2.18, "final-state_part_in_r²SCAN_eV": 0.27}], "in_r²SCAN": {"bader_charge_without_and_with_the_hole_e": [-1.85, -1.49], "correction_for_the_hole's_images_already_included_eV": 1.87}}], "agreement_of_the_functionals": {"shifts_whose_sign_they_agree_on": 6, "shifts_whose_sign_they_disagree_on": 0, "their_mean_span": "0.15 eV, or 10% of the shifts' mean size"}, "clean_face's_top_atoms'_binding_energies_in_r²SCAN_eV": ["N bonded to 3 Si, 0.0 Å deep: 404.16", "Si bonded to 3 N, 0.5 Å deep: 107.24", "N bonded to 2 Si, 0.2 Å deep: 401.74", "Si bonded to 4 N, 1.6 Å deep: 106.64", "N bonded to 3 Si, 1.7 Å deep: 402.12", "N bonded to 3 Si, 1.7 Å deep: 402.98"], "structure": {"about": "In Å, with z along the outward normal. The atoms with lines are numbered, and the rest of the species and the slab's nearest atoms follow.", "cell_ang": [[13.158, 0.0, 0.0], [-6.579, 11.395, 0.0], [0.0, 0.0, 20.0]], "atoms": ["O1 0.00 0.00 0.00", "C2 -0.09 -1.28 -0.06", "O3 -1.84 -3.46 0.21", "Si4 -0.62 1.07 -1.21", "Si5 -0.93 -3.57 -1.11", "N6 0.02 -2.02 -1.15", "H -2.76 -3.14 0.01", "H -0.30 -1.77 0.89", "N -2.23 1.19 -1.17", "N -1.77 -3.51 -2.60", "N 0.00 0.32 -2.66", "N 0.20 -4.90 -0.94", "N 0.18 2.64 -0.93", "N -3.99 -2.50 -1.15", "Si 0.68 -1.24 -2.66", "Si -3.53 -3.33 -2.57", "Si -0.65 -6.35 -1.39", "Si -3.16 1.30 -2.53", "N 2.37 -1.11 -2.55", "Si -0.54 1.11 -4.10", "N 0.15 -2.11 -4.07", "Si 1.85 2.65 -1.38", "Si -0.86 -3.52 -4.08", "Si -0.62 4.09 -1.40", "N -2.24 -6.31 -1.16", "Si 1.84 -4.95 -1.42", "Si -4.74 -1.10 -1.39", "N 2.68 1.30 -1.14", "N 2.26 -3.85 -2.63", "N -2.25 1.25 -4.08", "N 0.18 2.69 -4.07", "N 0.17 -4.91 -4.06"]}, "run_times": ["the ground state of a slab in VASP, in PBEsol and then r²SCAN and then HSE06, with its answer to a field (128 atoms): 1,051 s on 16 vCPUs (AMD EPYC).", "a core hole of a slab in VASP, in PBEsol and then r²SCAN and then HSE06, 6 runs (128 atoms): 722 to 1,215 s each on 16 vCPUs (AMD EPYC, Intel Xeon)."]}